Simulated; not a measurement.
{"fragment": "ZnO", "formula": "ZnO", "face": "Ru(0001)", "about": "Part of a network of reactions for the thermal atomic layer deposition of Ru on itself. The slab was cut from the crystal at rev-vdW-DF2's lattice (a = 2.711, c = 4.276 Å), and is 6.4 Å thick, with its lowest 50% of atoms held. In rev-vdW-DF2's tests of this slab with Cl, CO and an adatom, a finer k-mesh than the energies' moved an energy of adsorption by up to 0.01 eV (0.5%), a wider cell (where the site was the same) by 0.01 eV (0.6%), and more held layers by 0.07 eV (3.3%), where the percentages are of those energies' mean size.", "method": "Plane-wave PAW DFT. rev-vdW-DF2 made the structures and vibrations, from starts that learned potentials proposed, and r²SCAN+rVV10, optB88-vdW and RPBE are single points on those structures. optB88-vdW is close kin to rev-vdW-DF2, so their agreement shows little, and RPBE has no dispersion, so it binds large fragments too weakly. A star marks what is adsorbed. Each fragment is alone in its cell on a clean face, where a film that grows is crowded and rough. Energies are electronic, with no zero-point energy unless they say so. The slab is Ru64, with its lowest 32 atoms held, in a cell of 1.02 nm² by 22.5 Å, with a dipole correction. Its k-mesh is 2×2 shifted for structures and 3×3 shifted for energies, which are extrapolated from a Gaussian smearing of 0.2 eV. Each energy had a search for lower electronic states. rev-vdW-DF2's also tested for a magnet, and the other methods have spin only where it found one. Free molecules and solids were relaxed in rev-vdW-DF2 too, in cells and meshes of their own, and each method has one cutoff for them and the slab. Atoms count as bonded within 1.22 times the sum of their covalent radii plus 0.1 Å, and hollows of different stacking aren't told apart. Wavenumbers are with the slab held still, so by the reduced mass the stretch of a bond to one of its atoms is too low, by up to about half where that atom is much the lighter.", "search": "The learned potential PET-MAD relaxed 40 starts, which were made by docking it at random sites. It then tried 16 changes to the lowest. Another learned potential relaxed 48 more starts. DFT relaxed 2 of the proposed structures.", "known_errors": ["Against 9 binding energies of H, O and small molecules on Ru, Rh and Ir, derived from measurements, the mean absolute error was 0.33 eV (29% of the mean size) in rev-vdW-DF2, 0.49 (43%) in r²SCAN+rVV10, 0.33 (29%) in optB88-vdW and 0.29 (25%) in RPBE. In rev-vdW-DF2, all of them were too strong. RPBE's error is mostly that of NH₃ and two alkanes, which it binds too weakly or not at all. In rev-vdW-DF2, 7 differences between them of over 0.2 eV (0.61 on average) were 25% off, and 100% had the right sign. So rev-vdW-DF2 missed our pass mark (0.2 eV and 25%, with differences under 50% off and 85% right in sign). Trends between faces are barely tested. No measured case had a halogen, a precursor or a large ligand, or was on Mo or a compound.", "In all 26 whole reactions that were checked against tabulated enthalpies (of metal halides, carbonyls and RuO₄), all four methods put the way from the gaseous precursor to the film too far uphill, by a mean 1.6 to 1.9 eV a molecule (47% to 57% of the mean size). Their spread doesn't show this error, and how it's shared among the steps is unknown.", "A random 75 early fragments were searched again, about three times as hard and from another seed. In rev-vdW-DF2 that found a state over 0.1 eV lower (3% of a mean formation energy) in 6 of them, by at most 0.8 eV. The larger ones among them had had about 50 to 65 starts on PET-MAD, where later ones have 112."], "first_starts_that_became_something_else_on_PET-MAD": {"Zn* + O*": 13}, "run_times": ["a search for a fragment's poses with the learned potential PET-MAD (66 atoms): 107 s on 16 vCPUs (AMD EPYC).", "relaxations with a learned potential, and not DFT (66 atoms): 5 s on one shared H100.", "rev-vdW-DF2 relaxation of a slab, 3 runs (64 to 66 atoms): 29 to 255 s each on 16 vCPUs (AMD EPYC, Intel Xeon).", "rev-vdW-DF2 single point on a slab, with a search for lower electronic states, 2 runs (64 atoms): 16 to 310 s each on 16 vCPUs (AMD EPYC).", "r²SCAN+rVV10 single point on a slab, with a search for lower electronic states (64 atoms): 130 s on 16 vCPUs (AMD EPYC).", "optB88-vdW single point on a slab, with a search for lower electronic states (64 atoms): 32 s on 16 vCPUs (AMD EPYC).", "RPBE single point on a slab, with a search for lower electronic states (64 atoms): 24 s on 16 vCPUs (AMD EPYC)."]}